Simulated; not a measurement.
{"formula": "Na2CaLuF8", "space_group": "I-4m2", "property": "magnetic ground state among collinear orders", "method": {"name": "r²SCAN", "program": "dft", "known_error": "On oxides and halides that come out as metals without a U in our tests, it told rightly whether a magnet has a net moment or is an antiferromagnet in 25 of 44, and gave moments to 32 of 38 that have no magnetic order. Its competing phases and elements may have used any of our builds. Put on one zero, their energies agreed within 0.13 meV per atom in nine of ten, but about one magnetic run in fifty ended in another state."}, "notes": ["The moments are spins alone, and a site's is that within a sphere whose radius is about 0.4 of its atom's shortest bond.", "Without a U, r²SCAN can turn an insulating oxide or halide with moments into a metal.", "r²SCAN can give a metal moments that are too large, or that the real one lacks, and can choose the wrong order."], "caution": "Some of these results are doubtful; see the notes after them.", "values": {"magnetic_order": "ferromagnetic", "kind_of_order_is_decided_in_this_method": false, "net_moment_μB_per_formula_unit": 1.0, "magnetisation_T": 0.075, "site_moments_μB": {"Lu": 0.15, "F": 0.11}, "spin_polarisation_at_fermi_level_percent": -96, "whole_band_gap_of_the_insulating_spin_eV": 8.14, "list_of_orders": [{"order": "parallel spins", "energy_meV_per_magnetic_atom": 0}, {"order": "no moments", "energy_meV_per_magnetic_atom": 37}]}, "structure": {"cell": {"a": 5.37, "c": 10.707}, "sites": [["Na", "2a", 0, 0, 0], ["Na", "2c", 0, 0.5, 0.25], ["Ca", "2b", 0, 0, 0.5], ["Lu", "2d", 0, 0.5, 0.75], ["F", "16j", 0.2338, 0.2605, 0.6297]], "relaxed_in": "r²SCAN", "starting_structure": "a calculated one from the Alexandria database"}, "ground_state": {"method": "r²SCAN", "program": "dft", "energy_above_hull_meV_per_atom": 53}, "notes_on_the_results": {"notes": ["A rougher run with slight opposed spins ended close enough in energy to parallel spins that those may not be the lowest, so the kind of order isn't decided.", "By their coarse meshes of k-points, the list's energies can be several meV off.", "The polarisation is averaged over about 0.1 eV, and is negative since it favours the minority spin.", "This is the lowest state found from seven collinear starts. The list's distances and energies, per Lu, are from rougher runs with fewer k-points, on the structure relaxed from parallel spins. With the full k-points, and relaxed only where that promised a gain, the best other state lies 36 meV per Lu higher. One rougher run, whose opposed spins are slight within the atomic spheres, ended 13.3 meV per Lu above parallel spins, and isn't counted among the other states. So parallel spins may lead by less or not at all.", "The Lu ions lie on a symmetry axis and, by a rough count from the net moment, may have their d level partly filled. Uniform strains that split it led to no clearly lower state, but no run started from a Jahn–Teller distortion that alternates from ion to ion. So r²SCAN could have missed a gap that needs such a distortion, or an order of the orbitals or charges.", "The ground state's Fermi level lies about 0.3 eV below a gap of about 7.8 eV, with 1 hole between them for every 12 atoms. It is a half-metal, with its gap in the majority spin."]}}